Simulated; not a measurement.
{"formula": "Ba3Ca(CN2)N2", "space_group": "Pnma", "property": "spin–orbit splittings at the band edges", "method": {"name": "r²SCAN with spin–orbit coupling", "program": "dft", "known_error": "In our tests on 11 semiconductors with no atom heavier than tellurium, r²SCAN's split-off energies were typically 5% under the measured ones (in Carrier and Wei, arXiv:cond-mat/0403409), while its gaps are usually too narrow, and its spin splittings have had only one test against measurement (Sakano et al., arXiv:1205.3005)."}, "notes": ["The bands, and so the gap, were made self-consistent with spin–orbit coupling, with no atom moved.", "The crystal has an inversion, which with time reversal keeps every level twofold, so no band's spins are split.", "Coordinates of k are in the reciprocal axes of the conventional cell.", "The remaining notes are on the crystal's structure and ground state.", "The gap in r²SCAN is typically 20 to 30% too narrow, by our tests."], "structure": {"cell": {"a": 12.72, "b": 3.935, "c": 14.876}, "sites": [["Ba", "4c", 0.1011, 0.25, 0.1038], ["Ba", "4c", 0.1226, 0.25, 0.5373], ["Ba", "4c", 0.3369, 0.25, 0.253], ["Ca", "4c", 0.4027, 0.25, 0.8202], ["C", "4c", 0.1649, 0.25, 0.9132], ["N", "4c", 0.0717, 0.25, 0.891], ["N", "4c", 0.2578, 0.25, 0.937], ["N", "4c", 0.2947, 0.25, 0.6865], ["N", "4c", 0.4963, 0.25, 0.1317]], "relaxed_in": "r²SCAN", "starting_structure": "a guess, made by putting other elements into another crystal's structure, and relaxing or resizing it with learned potentials"}, "values": {"r²SCAN_gap_without_the_coupling_eV": 1.61, "r²SCAN_gap_with_the_coupling_eV": 1.59, "valence_top_at": "near k = (0, 0.46, 0)", "conduction_bottom_at": "Γ", "valence_spin_splitting_meV": 0, "valence_spin_splitting_coefficient_α_eV_Å": 0, "conduction_spin_splitting_meV": 0, "conduction_spin_splitting_coefficient_α_eV_Å": 0}, "ground_state": {"method": "r²SCAN", "program": "dft", "energy_above_hull_meV_per_atom": 1, "magnetic_order": "none"}, "notes_on_the_results": {"notes": ["Without the coupling, neither edge is a threefold level that lies clear of the other bands, so no split-off energy is given."]}, "run_times": {"this_property": ["r²SCAN+SOC single point with band energies (36 atoms, 12 k-points, with a search for the band edges over many further k-points): 84 s on 16 vCPUs (AMD EPYC)."]}}